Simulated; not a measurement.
{"formula": "W5B21", "space_group": "P6_3/m", "property": "the elastic constants, and the bulk, shear and Young's moduli", "method": {"name": "small strains, starting from the crystal as relaxed in r²SCAN", "program": "VASP 6.6.1", "run_in": "r²SCAN", "as_run": ["VASP strained the relaxed crystal, in r²SCAN."], "by_quantity": ["elastic constant C₁₁, elastic constant C₁₂, elastic constant C₁₃, elastic constant C₃₃, elastic constant C₄₄, elastic constant C₆₆: r²SCAN; in the model cell's axes, which needn't be the real crystal's"], "in_general": "The cell is strained slightly along each independent direction, its atoms are relaxed, and the elastic constants are read from the stresses, in the ground state's own method and magnetic order. The moduli are Hill's means for a dense polycrystal at 0 K. They say how a perfect crystal gives at first, and nothing of when it yields or breaks. Our DFT code, VASP or ABINIT gives the forces and stresses, and our own scripts fit the constants to them. Outside our DFT code they also relax the atoms, and they correct VASP's stress for its cutoff.", "caveats": ["The compound usually called WB₄ is really about WB₄.₂, with triangles of B in place of a third of the W on one site, at random. This is an ordered model of it. Stoichiometric WB₄, made under high pressure, is calculated apart."]}, "notes": ["VASP strained the relaxed crystal, in r²SCAN."], "values": {"bulk_modulus_in_GPa": 294, "shear_modulus_in_GPa": 257, "Young's_modulus_in_GPa": 596}, "structure": {"cell": {"a": 8.967, "c": 6.345}, "sites": [["W", "2a", 0, 0, 0.25], ["W", "2c", "1/3", "2/3", 0.25], ["W", "6h", -0.0017, 0.3351, 0.25], ["B", "6h", 0.5477, 0.3364, 0.25], ["B", "12i", 0.1107, 0.2225, 0.0019], ["B", "12i", 0.1109, 0.5539, -0.0052], ["B", "12i", 0.2197, 0.4438, -0.0038]], "relaxed_in": "r²SCAN", "starting_structure": "a guess, made by ordering the partly filled sites of the structure that Lech et al. measured in 2015"}, "notes_on_the_results": {"notes": ["Elastic constants in GPa (atoms relaxed under strains of about 2%, x along a and y in the plane of a and b): C₁₁ = 641, C₁₂ = 109, C₁₃ = 148, C₃₃ = 560, C₄₄ = 271.", "A polycrystal, by Hill's mean: bulk modulus 294 GPa, shear modulus 257 GPa, Young's modulus 596 GPa, Poisson's ratio 0.16."]}, "run_times": {"this_calculation": ["The learned potential PET-OMat, finite-difference Hessian to precondition DFT's relaxation, 4 runs (52 atoms): 13 to 28 s each on 4 vCPUs, summing to 80 s.", "VASP, r²SCAN relaxation in a fixed cell for the elastic constants, 4 runs (52 atoms, 441 k-points): from 22 min (4 steps) to 5.2 h (6 steps) on 32 vCPUs, summing to 11 h.", "Together these used 359 vCPU-hours."]}}